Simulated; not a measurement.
{"formula": "Ba2Sn", "space_group": "Pnma", "property": "point defect", "of": {"defect": "Sn vacancy"}, "method": {"name": "HSE06 supercell at one k-point, with the atoms held where r²SCAN left them after a search in PBEsol, and corrected for its size", "program": "VASP 6.6.1, with our DFT code for the band gap and the permittivities, and pydefect 0.10.1 for the correction", "known_error": "Seven anion vacancies' levels were 0.5 eV from measured ones on average."}, "notes": ["A shallow level's depth isn't the hybrid's own, since the model takes its mass and permittivity from the study in r²SCAN."], "caution": "Some of these results are doubtful; see the notes after them.", "structure": {"cell": {"a": 8.816, "b": 5.672, "c": 10.656}, "sites": [["Ba", "4c", 0.0202, 0.25, 0.178], ["Ba", "4c", 0.1533, 0.25, 0.5795], ["Sn", "4c", 0.2491, 0.25, 0.8975]], "relaxed_in": "r²SCAN", "starting_structure": "a calculated one from the Materials Project"}, "values": {"host_band_gap_eV": 0.36, "stable_charges": [2, 1, 0], "further_charges_may_be_stable": true, "transition_levels": [{"charges": "+2/+1", "above_valence_band_eV": 0.34, "below_conduction_band_eV": 0.02, "kind": "shallow donor"}, {"charges": "+1/0", "above_valence_band_eV": 0.36, "below_conduction_band_eV": 0.0, "kind": "shallow donor"}]}, "ground_state": {"method": "r²SCAN", "program": "our DFT code", "energy_above_hull_meV_per_atom": 0, "magnetic_order": "none"}, "notes_on_the_results": {"notes": ["Charges from +4 to +2 were calculated, in a supercell of 48 atoms whose images lie 13.8 Å apart. There, at one mean-value k-point, away from Γ, VASP relaxed seven defect structures with PBEsol, and then, with r²SCAN, the best at each charge that the defect held. A relaxation stops, often at its first step in the second functional, once it is predicted to gain under 4 meV more in the first or 8 meV in the second, and that gain is counted. One that runs out of steps may have up to 50 meV left. The size correction (after Kumagai and Oba) uses a static permittivity of 23 to 30 by axis, from our DFT code's perturbation theory with r²SCAN. That functional gives this crystal a direct gap of only 0.25 eV, so the permittivity is a rough one, from a coarse k-mesh that avoids the points of high symmetry.", "VASP then ran HSE06 on two of the defect's structures and on the perfect cell, with the atoms held. Those are the states that were stable in r²SCAN or might become so, and the hybrid hasn't tested any other charge. The valence-band top is the perfect cell's highest level, moved by r²SCAN's step from its k-point to the true top, and the gap of 0.4 eV is HSE06's by our DFT code. These values leave out spin–orbit coupling, which hardly changes the ground state's gap.", "As the Fermi level rises through the gap, the defect's charge goes from +2 to +1, then 0. (+2/+1) is shallow: no supercell had that charge, and a hydrogen-like model with a calculated band mass of 0.27 free-electron masses binds it by roughly 0.021 eV. (+1/0) is shallow: no supercell had that charge, and a hydrogen-like model with a calculated band mass of 0.27 free-electron masses binds it by under 0.01 eV. No negative state was found to be stable in the gap.", "Counting from the valence-band top, the study from r²SCAN's energies, in the same gap, has (+2/+1) shallow, about 0.021 eV from the conduction-band bottom by a hydrogen-like model; (+1/0) shallow, under 0.01 eV from the conduction-band bottom by a hydrogen-like model.", "At a charge of +2, its 9 nearest Ba (at first 3.49 to 4.20 Å away) move by up to 0.2 Å outwards and 0.1 Å inwards.", "No run was made at a charge of +1 and 0, so a deeper state there isn't ruled out. No run was made at a negative charge, since the search stops where PBEsol shows no level of the defect's own for more electrons, so such a state isn't ruled out.", "The remaining notes are on the crystal's structure and ground state.", "In r²SCAN, a gap as narrow as this crystal's is often half the real one, or less."]}, "run_times": {"this_property": ["Our DFT code, r²SCAN single point, 2 runs (12 atoms): 11 s (24 k-points) and 22 s (90 k-points) on 4 vCPUs (AMD EPYC).", "Our DFT code, HSE06 single point with band energies, 2 runs (12 atoms, 45 k-points): 2.4 min (bands at 3 k-points) and 3.1 min (bands at 7 k-points) on 32 vCPUs (AMD EPYC).", "Our DFT code, r²SCAN single point with band energies (12 atoms, 54 k-points, bands at 4 k-points): 16 s on 4 vCPUs (AMD EPYC).", "Our DFT code, r²SCAN DFPT permittivity and Born charges with their ground state (12 atoms, 16 k-points): 3.3 min on 16 vCPUs (AMD EPYC).", "Our DFT code, r²SCAN DFPT Γ-point phonons with their ground state (12 atoms, 16 k-points): 5.2 min on 16 vCPUs (AMD EPYC).", "pydefect, finite-size charge corrections, 13 runs: 2 to 3 s each on 4 vCPUs, summing to 27 s.", "Its runs, timed or not, include those on the perfect crystal, and the semilocal search for the defect's structures."]}}